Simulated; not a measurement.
{"formula": "BaEuI2F2", "space_group": "P4mm", "property": "refractive index and optical absorption", "method": {"name": "r²SCAN+rVV10 by independent particles, moved to HSE06's gap, without excitons, local fields, phonons or spin–orbit coupling", "program": "dft", "known_error": "We have no test on magnets, and in our tests on 54 other crystals with direct gaps over 1.2 eV, it missed the refractive index measured below the gap by 3% on average."}, "notes": ["Spin–orbit coupling, which is left out, narrows the band gap by an estimated 0.30 eV, and may move the onsets by as much.", "The onsets share the error of HSE06's gap. In our tests on three rock-salt chalcogenides of divalent europium, HSE06's gap was 1 to 1.5 eV narrower than the measured one, and we have no test on its other compounds.", "The remaining notes are on the crystal's structure and ground state.", "r²SCAN can make the volume of a compound of divalent Eu 5% too small.", "r²SCAN puts europium's filled 4f states too high, so the real gap may be much wider than r²SCAN's.", "With spin–orbit coupling a gap in r²SCAN+rVV10 is usually too narrow, so it needn't be nearer the real one than the gap without.", "r²SCAN+rVV10 can choose the wrong magnetic order, or give one to a crystal that really has none."], "caution": "Some of these results are doubtful; see the notes after them.", "values": {"refractive_index_at_long_wavelengths": 1.87, "electronic_permittivity": 3.5, "refractive_index_at_589_nm": 1.91, "refractive_index_at_589_nm_by_polarisation": {"across c": 1.92, "along c": 1.89}, "birefringence_at_long_wavelengths": 0.03, "birefringence_at_589_nm": 0.031, "abbe_number": 32, "onset_of_direct_absorption_at_1_per_μm_eV": 3.73, "onset_above_band_gap_eV": 0.35, "onset_of_direct_absorption_at_10_per_μm_eV": 4.77, "direct_absorption_at_589_nm_per_μm": 0, "efficiency_of_an_ideal_solar_cell_0.5_μm_thick_by_direct_absorption_percent": 0.8}, "structure": {"cell": {"a": 4.444, "c": 8.152}, "sites": [["Ba", "1a", 0, 0, 0], ["Eu", "1b", 0.5, 0.5, 0.33], ["I", "1a", 0, 0, 0.5032], ["I", "1b", 0.5, 0.5, 0.8128], ["F", "2c", 0.5, 0, 0.1759]], "relaxed_in": "r²SCAN+rVV10", "starting_structure": "a calculated one from the Open Quantum Materials Database"}, "ground_state": {"method": "r²SCAN+rVV10", "program": "dft", "energy_above_hull_meV_per_atom": 23, "magnetic_order": "ferromagnetic", "kind_of_order_is_decided_in_this_method": false}, "notes_on_the_results": {"notes": ["Every transition is moved up by 2.06 eV, which makes the least direct gap 3.39 eV, as in HSE06. That is also its band gap, to within 0.02 eV.", "The transition across r²SCAN+rVV10's least direct gap, at Γ, is weak: its Kane energy 2|p|²/m is 0.02 eV, as a mean over polarisations (0.04 across c and 0.00 along c). Several states lie at each end, and the Kane energy is summed over those at one end. The first transition at that point whose mean Kane energy is 1 eV or more lies 3.03 eV higher.", "Direct absorption that is under 1 per μm, but can still matter in a thick piece, begins at the least direct gap of 3.39 eV.", "The polarisations' onsets lie close together: their spread, from where one reaches 1 per μm to where all do, is 0.02 eV.", "Up to 10 eV, the mean ε₂, smoothed by 0.1 eV, has peaks of 0.50 at 4.1 eV, 0.79 at 4.8 eV and 8.5 at 8.3 eV.", "The shift exceeds the gap that it corrects, so the strength of the absorption near the edge is uncertain. Where that absorption is strong, the index is uncertain too, even at long wavelengths. In a magnet one shift for all transitions is crude, and those within an ion's own shell, which colour many such crystals, are missing. If p, d or f levels of I form a band edge, spin–orbit coupling mixes them, which can brighten a weak or forbidden transition, though not one that parity forbids. r²SCAN+rVV10 misplaces the f levels of Eu, so the transitions from or to them are unreliable.", "The remaining notes are on the crystal's structure and ground state.", "The crystal's strongest bonds, judged by their lengths, formed layers before its relaxation, and now form a three-dimensional network.", "The magnetic order is undecided, since the lowest states are too close to rank with confidence.", "The gap depends on the order: in r²SCAN+rVV10 and on the same k-points, another state, with opposed spins and no net moment, has a gap that is 0.08 eV wider."]}, "run_times": {"this_property": ["HSE06 single point with band energies (6 atoms, 75 k-points, bands at 6 k-points, spin-polarised): 37 s on 16 vCPUs (Intel Xeon).", "r²SCAN+rVV10 single point with independent-particle optics (6 atoms, 216 k-points, 88 bands, k·p interpolation between the k-points, spin-polarised): 51 s on 4 vCPUs (AMD EPYC).", "r²SCAN+rVV10 single point with independent-particle optics (6 atoms, 216 k-points, 1 k-point for the optics, 27 empty bands, spin-polarised): 46 s on 4 vCPUs (AMD EPYC).", "Together these used 16 vCPU-minutes."]}}